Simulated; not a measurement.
{"formula": "NiRu4Ir5", "space_group": "P4/mmm", "property": "orbital make-up of the electronic states", "method": {"name": "r²SCAN, with Löwdin's projections of the states", "program": "our DFT code", "known_error": "In our tests on 61 crystals, our DFT code and VASP agreed within 0.05 eV on a centre and 1 point on a share nine times in ten, but another choice of orbitals often changes a share by 10 to 60% of itself, and typically moves a centre by 0.1 eV, or by 0.3 for an early metal's d and 0.7 for a metal's p."}, "notes": ["Our DFT code projects the states on free atoms' orbitals, made orthogonal by Löwdin's method, and our own script averages over energy, so counts and shares are approximate.", "A shell's centre is the mean energy of the middle 80% of its filled states, over all its element's atoms, and its marks are the means around their 10% and 90% points. Its count includes its share of the bonds, so a formally empty shell has one too.", "Energies are from the Fermi level, and states are counted down to −12 eV. A shell may have gaps between its marks, so its centre is a mean and needn't be a level. Weight in a distant band can pull a mark far out, and the centre too.", "Densities of states are of both spins, and are converged to about 5%, except beside narrow peaks and in dips. Those at the Fermi level are averaged over about 0.1 eV, so beside a steep edge they take in its tail.", "The rest of the states lies in shells that aren't named, such as most elements' outer s, or in no orbital, as between the atoms. Most metals' empty p shells aren't projected on, so their neighbours' counts and shares take in part of that weight.", "These states are calculated without spin–orbit coupling, which would split Ir 5d."], "caution": "The crystal's structure or ground state is in some doubt; see the notes after the results.", "values": {"filled_shells": {"Ni 3d": {"electrons_per_atom": 8.7, "centre_eV": -2.01, "lower_mark_eV": -4.2, "upper_mark_eV": -0.5}, "Ru 4d": {"electrons_per_atom": 7.2, "centre_eV": -3.34, "lower_mark_eV": -6.3, "upper_mark_eV": -0.7}, "Ir 5d": {"electrons_per_atom": 7.8, "centre_eV": -3.83, "lower_mark_eV": -6.4, "upper_mark_eV": -1.0}}, "states_at_the_fermi_level_per_eV_per_atom": 0.97, "mean_states_per_eV_per_atom_in_ranges_from_the_fermi_level": {"−1.5 to 0 eV": 1.14, "−0.3 to 0 eV": 0.95, "0 to 0.3 eV": 0.93, "0 to 1.5 eV": 1.09}, "shares_at_the_fermi_level_percent": {"Ru 4d": 42, "Ir 5d": 37, "Ni 3d": 15, "the rest": 6}, "states_at_the_fermi_level_per_eV_per_atom_of_its_element": {"Ni 3d": 1.43, "Ru 4d": 1.01, "Ir 5d": 0.72}}, "structure": {"cell": {"a": 2.69, "c": 18.771}, "sites": [["Ni", "1a", 0, 0, 0], ["Ru", "2g", 0, 0, 0.1932], ["Ru", "2g", 0, 0, 0.398], ["Ir", "1d", 0.5, 0.5, 0.5], ["Ir", "2h", 0.5, 0.5, 0.0952], ["Ir", "2h", 0.5, 0.5, 0.2969]], "relaxed_in": "r²SCAN", "starting_structure": "a calculated one from the Alexandria database"}, "ground_state": {"method": "r²SCAN", "program": "our DFT code", "energy_above_hull_meV_per_atom": 26, "magnetic_order": "ferromagnetic", "kind_of_order_is_decided_in_this_method": false}, "notes_on_the_results": {"notes": ["Within 1.5 eV of the Fermi level the density of states, per eV and atom and averaged over about 0.1 eV, is highest (1.44) at +1.25 eV. Within 1.5 eV of the Fermi level it is lowest (0.89) at +0.40 eV.", "The remaining notes are on the crystal's structure and ground state.", "The magnetic order is undecided, since the lowest states are too close to rank with confidence. DFT often gives a metal weak moments that the real one lacks, so this one's may not be real."]}, "run_times": {"this_property": ["Our DFT code, r²SCAN single point with density of states, 3 runs (10 atoms, 2,304-point k-mesh for the density of states, spin-polarised): from 65 s (507 k-points) to 98 s (1,200 k-points) on 16 vCPUs, summing to 4.0 min."]}}